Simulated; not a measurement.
{"formula": "Y4RuBi", "space_group": "C2/c", "property": "orbital make-up of the electronic states", "method": {"name": "r²SCAN, with Löwdin's projections of the states", "program": "our DFT code", "known_error": "In our tests on 61 crystals, our DFT code and VASP agreed within 0.05 eV on a centre and 1 point on a share nine times in ten, but another choice of orbitals often changes a share by 10 to 60% of itself, and typically moves a centre by 0.1 eV, or by 0.3 for an early metal's d and 0.7 for a metal's p."}, "notes": ["Our DFT code projects the states on free atoms' orbitals, made orthogonal by Löwdin's method, and our own script averages over energy, so counts and shares are approximate.", "A shell's centre is the mean energy of the middle 80% of its filled states, over all its element's atoms, and its marks are the means around their 10% and 90% points. Its count includes its share of the bonds, so a formally empty shell has one too.", "Energies are from the Fermi level, and states are counted down to −12 eV, or −17 for Y 4d, Bi 6s and Bi 6p. A shell may have gaps between its marks, so its centre is a mean and needn't be a level. Weight in a distant band can pull a mark far out, and the centre too.", "Densities of states are of both spins, and are converged to about 5%, except beside narrow peaks and in dips. Those at the Fermi level are averaged over about 0.1 eV, so beside a steep edge they take in its tail.", "The rest of the states lies in shells that aren't named, such as most elements' outer s, or in no orbital, as between the atoms. Most metals' empty p shells aren't projected on, so their neighbours' counts and shares take in part of that weight.", "The d shell of Y is wide enough to take in part of the neighbours' states, so its weight in the filled states and at the Fermi level can be too high.", "These states are calculated without spin–orbit coupling, which would split Bi 6p."], "caution": "The crystal's structure or ground state is in some doubt; see the notes after the results.", "structure": {"cell": {"a": 9.063, "b": 13.478, "c": 6.239, "beta": 115.37}, "sites": [["Y", "8f", 0.109, 0.1689, 0.0698], ["Y", "8f", 0.2256, 0.4306, 0.3414], ["Ru", "4e", 0, 0.0002, 0.25], ["Bi", "4e", 0, 0.627, 0.25]], "relaxed_in": "r²SCAN", "starting_structure": "a calculated one from the Alexandria database"}, "values": {"filled_shells": {"Y 4d": {"electrons_per_atom": 2.0, "centre_eV": -1.71, "lower_mark_eV": -3.7, "upper_mark_eV": -0.2}, "Ru 4d": {"electrons_per_atom": 7.4, "centre_eV": -2.21, "lower_mark_eV": -3.0, "upper_mark_eV": -1.3}, "Bi 6s": {"electrons_per_atom": 1.6, "centre_eV": -11.31, "lower_mark_eV": -11.5, "upper_mark_eV": -10.1}, "Bi 6p": {"electrons_per_atom": 3.8, "centre_eV": -2.95, "lower_mark_eV": -4.1, "upper_mark_eV": -1.4}}, "states_at_the_fermi_level_per_eV_per_atom": 0.77, "mean_states_per_eV_per_atom_in_ranges_from_the_fermi_level": {"−1.5 to 0 eV": 0.71, "−0.3 to 0 eV": 0.75, "0 to 0.3 eV": 0.72, "0 to 1.5 eV": 0.97}, "shares_at_the_fermi_level_percent": {"Y 4d": 73, "Bi 6p": 4, "Ru 4d": 4, "the rest": 19}, "states_at_the_fermi_level_per_eV_per_atom_of_its_element": {"Y 4d": 0.84, "Ru 4d": 0.16, "Bi 6s": 0.017, "Bi 6p": 0.2}}, "ground_state": {"method": "r²SCAN", "program": "our DFT code", "energy_above_hull_meV_per_atom": 50, "magnetic_order": "ferromagnetic", "kind_of_order_is_decided_in_this_method": false}, "notes_on_the_results": {"notes": ["Within 1.5 eV of the Fermi level the density of states, per eV and atom and averaged over about 0.1 eV, is highest (1.14) at +1.10 eV. Within 1.5 eV of the Fermi level it is lowest (0.56) at −1.40 eV.", "The remaining notes are on the crystal's structure and ground state.", "The magnetic order is undecided, since no order with opposed spins was tried. DFT often gives a metal weak moments that the real one lacks, so this one's may not be real."]}, "run_times": {"this_property": ["Our DFT code, r²SCAN single point with density of states (12 atoms, 175 k-points, 1,200-point k-mesh for the density of states, spin-polarised): 6.7 min on 16 vCPUs (AMD EPYC)."]}}